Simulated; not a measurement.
{"formula": "CeAgSn", "space_group": "P6_3mc", "property": "a calculation that gave no result", "of": {"calculation": "magnetocrystalline anisotropy", "settings": {"functional": "r2SCAN", "self-consistent": false}}, "method": {"name": "magnetocrystalline anisotropy, for the crystal as relaxed in r²SCAN", "program": "dft"}, "notes": ["The remaining notes are on the crystal's structure and ground state.", "r²SCAN leaves the 4f electron of trivalent Ce at the Fermi level, which can make an insulator a metal. A partly filled 4f shell has several states in r²SCAN, and a calculation can end in one that is up to 0.1 eV per atom above the lowest.", "r²SCAN can give a metal moments that are too large, or that the real one lacks, and can choose the wrong order."], "caution": "The crystal's structure or ground state is in some doubt; see the notes after the results.", "structure": {"cell": {"a": 4.806, "c": 7.764}, "sites": [["Ce", "2a", 0, 0, 0], ["Ag", "2b", "1/3", "2/3", 0.2007], ["Sn", "2b", "1/3", "2/3", 0.7803]], "relaxed_in": "r²SCAN", "starting_structure": "a calculated one from the Materials Project"}, "ground_state": {"method": "r²SCAN", "program": "dft", "energy_above_hull_meV_per_atom": 0, "magnetic_order": "antiferromagnetic"}, "notes_on_the_results": {"notes": ["The anisotropy is not settled, since the spins' response to spin–orbit coupling could not be solved.", "The remaining notes are on the crystal's structure and ground state.", "Learned potentials relaxed some other structures of this formula and put them higher, and DFT didn't calculate them, so one may still be lower."]}, "run_times": {"this_calculation": ["r²SCAN single point with force-theorem magnetic anisotropy, stopped by an error (12 atoms, 128 k-points, spin-polarised): 2.1 min on 16 vCPUs (AMD EPYC)."]}}